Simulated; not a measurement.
{"fragment": "Al(C2H5)3", "formula": "AlC6H15", "covered_by": "(Cp)*, 6 in the cell, or 3.3 a nm²", "abbreviations": {"Cp": "cyclopentadienyl, C5H5"}, "face": "θ-CuAl₂(001)", "about": "Part of a network of reactions for the thermal atomic layer deposition of CuAl2 on itself. The slab was cut from the crystal at rev-vdW-DF2's lattice (a = 6.044, c = 4.870 Å), and is 7.1 Å thick, with its lowest 55% of atoms held and Al outermost. In rev-vdW-DF2 it had the lowest surface energy of 29 endings of 9 low-index faces that aren't polar, each in its smallest cell, at chemical potentials midway between those of the film's equilibria with its two neighbouring solids. In rev-vdW-DF2's tests of this slab with Cl, CO and an adatom, a finer k-mesh than the energies' moved an energy of adsorption by up to 0.07 eV (5.8%), a wider cell (where the site was the same) by 0.02 eV (1.8%), and more held layers by 0.10 eV (8.0%), where the percentages are of those energies' mean size. The film is taken to be this form of the crystal, though it may grow in another, or be amorphous.", "method": "Plane-wave PAW DFT in our DFT code. rev-vdW-DF2 made the structures and vibrations, from starts that learned potentials proposed, and r²SCAN+rVV10, optB88-vdW and RPBE are single points on those structures. optB88-vdW is close kin to rev-vdW-DF2, so their agreement shows little. RPBE has no dispersion, so it binds large fragments too weakly, to the slab and to each other. A star marks what is adsorbed. Energies are electronic, with no zero-point energy unless they say so. PET-MAD ran with D3 dispersion. The slab is Al80Cu30, with its lowest 60 atoms held, in a cell of 1.83 nm² by 27.5 Å, with a dipole correction. Its k-mesh is 2×2 shifted for structures and 3×3 for energies, which are extrapolated from a Gaussian smearing of 0.2 eV. Each energy had a search for lower electronic states. rev-vdW-DF2's also tested for a magnet, and the other methods have spin only where it found one. In a bond or a structure the slab's atoms are marked (s) and the layer's (l), and z is from the slab's highest atom under the layer alone. Atoms count as bonded within 1.22 times the sum of their covalent radii plus 0.1 Å, and hollows of different stacking aren't told apart. Wavenumbers are with the slab held still, so by the reduced mass the stretch of a bond to one of its atoms is too low, by up to about half where that atom is much the lighter. The layer is held still too, so the stretch of a heavy atom's bond to one of its light atoms can be several times too low. The layer's copies are spectators, and whatever the equation names is added to them. Every structure has that same count, which stay whole on the slab but are arranged anew, and its energy is taken against the layer alone, as its own search arranged it, which needn't be the lowest way. What is added can squeeze the spectators into the rest of a small cell, which can cost more than on a wide face at this coverage. Only a metal atom that is added, bare or in a complex, may bond to spectators, and not if one of its ligands is their like. Any other bond to one counts as another species, and so as another step. Whether such a layer would form, or last at a process's temperature, isn't tested here.", "the_layer_alone_in_rev-vdW-DF2": {"copies_by_their_bonds": {"C to 1 Al (×3)": 3, "C to 1 Al": 2, "C to 1 Al (×2)": 1}}, "known_errors": ["Against 9 binding energies of H, O and small molecules on Ru, Rh and Ir, derived from measurements, the mean absolute error was 0.33 eV (29% of the mean size) in rev-vdW-DF2, 0.49 (43%) in r²SCAN+rVV10, 0.33 (29%) in optB88-vdW and 0.29 (25%) in RPBE. In rev-vdW-DF2, all of them were too strong. RPBE's error is mostly that of NH₃ and two alkanes, which it binds too weakly or not at all. In rev-vdW-DF2, 7 differences between them of over 0.2 eV (0.61 on average) were 25% off, and 100% had the right sign. So rev-vdW-DF2 missed our pass mark (0.2 eV and 25%, with differences under 50% off and 85% right in sign). Trends between faces are barely tested. No measured case had a halogen, a precursor or a large ligand, or was on Mo or a compound.", "In all 26 whole reactions that were checked against tabulated enthalpies (of metal halides, carbonyls and RuO₄), all four methods put the way from the gaseous precursor to the film too far uphill, by a mean 1.6 to 1.9 eV a molecule (47% to 57% of the mean size). Their spread doesn't show this error, and how it's shared among the steps is unknown.", "That check is of clean faces. Among spectators only two values were checked, water's binding among O on Ru and CO's barrier to burning among O on Rh (with 0.44 of a layer, against the measured 0.5), and the mean absolute error was 0.18 eV (20% of the mean size) in rev-vdW-DF2, 0.33 (37%) in r²SCAN+rVV10, 0.18 (21%) in optB88-vdW and 0.27 (30%) in RPBE. These are too few for a pass.", "A lower arrangement may exist. A fragment that is no step's reactant has seldom had such a start.", "Of 161 random states and tops on covered faces, a search twice as long from another seed found one lower by over 0.1 eV for 29 (18%), by 1.12 eV at most, and only a higher one for 25. It found one for 1 of the 2 that had none.", "In 14 random cases with no spin in the narrower cells, VASP's r²SCAN+rVV10 gave the saddles' heights over their two ends within 0.008 eV of this program's on average (1.0% of their mean size), and 0.04 eV at worst."], "search": "The learned potential PET-MAD relaxed 112 starts, and then 96 changes to the lowest. The starts brought the free molecule down onto the layer or into a hole in it, or took its poses from the clean face, so a lower form may lie behind a barrier. Some were set aside, as a spectator rose out of contact with the slab (29 starts); one of the slab's atoms left its site (4 starts); two spectators came within bonding distance (4 starts). Another learned potential relaxed the lowest again. DFT relaxed 5 of the proposed structures.", "reaction": "Al(C2H5)3(g) → Al(C2H5)3*", "its_energy_eV": {"covered": {"rev-vdW-DF2": -1.01, "r²SCAN+rVV10": -1.09, "optB88-vdW": -1.25, "RPBE": 0.21, "range": "1.46 eV, 164% of their mean size (0.24 eV without RPBE)", "signs": "differ, but only by RPBE's"}, "clean": {"rev-vdW-DF2": -1.23, "r²SCAN+rVV10": -1.34, "optB88-vdW": -1.29, "RPBE": -0.02}}, "rise_from_the_clean_face_eV": {"rev-vdW-DF2": 0.21, "r²SCAN+rVV10": 0.25, "optB88-vdW": 0.04, "RPBE": 0.22, "range": "0.21 eV, 117% of their mean size (0.21 eV without RPBE)", "signs": "agree"}, "entrance": {"about": "A rough estimate of what it costs to get through the layer. PET-MAD pressed the molecule through the layer onto the slab and lifted it off in several ways, and DFT relaxed only the highest point of the lowest one or two, with the height of its centre held and springs that keep its bonds from stretching far, which can raise it. A point whose layer then moved by over 0.8 Å is passed over, so the easiest way in may be lower. It lay 2.7 Å from the slab. That is no saddle, it includes any rearranging of the layer, and the factor has no entropy. In rev-vdW-DF2 it takes 1.2 eV/Å to hold it there, so it's on a steep slope, and the top lies elsewhere. The layer moved by up to 0.5 Å in that relaxation, so a point further in may lie higher.", "above_the_free_molecule_eV": {"rev-vdW-DF2": 0.88, "r²SCAN+rVV10": 0.72, "optB88-vdW": 0.64, "RPBE": 3.72, "range": "3.08 eV, 207% of their mean size (0.24 eV without RPBE)", "signs": "agree"}, "°C": [200, 300, 400], "log10_Boltzmann_factor": {"rev-vdW-DF2": [-9.3, -7.7, -6.6], "r²SCAN+rVV10": [-7.7, -6.3, -5.4], "optB88-vdW": [-6.8, -5.6, -4.8], "RPBE": [-39.6, -32.7, -27.9], "range": [32.8, 27.1, 23.1], "range_without_RPBE": [2.5, 2.1, 1.8]}}, "in_rev-vdW-DF2": {"bonded": "it lies clear of the slab; Al to a spectator's C", "bonded_on_the_clean_face": "Al to 2 Al; C to 1 Al", "bonds_to_the_slab_Å": "none, and the nearest contact is 4.52 Å", "own_bonds_Å": {"Al1–C2": 2.0, "C2–C5": 1.53, "Al1–C9": 2.0, "C9–C12": 1.54, "Al1–C16": 2.0, "C16–C19": 1.54}, "bader_charge_e": -0.01, "bader_charges_e": {"Al1": 2.24, "C2": -0.62, "C5": 0.04, "C9": -0.63, "C12": 0.03, "C16": -0.63, "C19": 0.04}, "work_function_eV": {"the_layer_alone": 4.12, "with_it": 4.44}, "wavenumbers_cm-1": "37 49 54 79 84 91 98 101 109 118 133 149 191 207 232 263 301 305 466 540 551 612 614 627 886 891 900 929 934 934 979 988 993 1170 1175 1178 1211 1214 1220 1353 1354 1355 1393 1398 1402 1439 1441 1443 1450 1453 1457 2885 2888 2889 2897 2901 2911 2914 2918 2930 2939 2944 2961 2962 2974 2981", "to_the_nearest_spectators_Å": ["Al1–C(l) 2.49", "H6–H(l) 2.19", "H20–H(l) 2.37"], "structure_Å": "Al1 0.00 0.00 4.84; C2 -1.01 1.66 5.31; H3 -0.94 1.73 6.41; H4 -0.50 2.56 4.94; C5 -2.49 1.69 4.91; H6 -2.62 1.64 3.81; H7 -3.05 0.84 5.32; H8 -3.01 2.61 5.24; C9 1.91 -0.07 5.42; H10 1.90 -0.01 6.53; H11 2.33 -1.07 5.20; C12 2.87 1.01 4.88; H13 3.88 0.95 5.33; H14 3.01 0.93 3.79; H15 2.49 2.03 5.08; C16 -1.05 -1.69 4.87; H17 -1.89 -1.63 4.15; H18 -1.55 -1.71 5.86; C19 -0.29 -3.02 4.68; H20 0.19 -3.07 3.69; H21 -0.95 -3.90 4.76; H22 0.51 -3.14 5.42; C(l) 0.65 -0.30 2.45; H(l) -3.60 1.30 1.89; H(l) 1.52 -2.56 1.80"}, "notes": ["Some of the clean face's values are from a cell of another width.", "Al(C2H5)3* is bound differently on the clean face (Al to 2 Al; C to 1 Al), so the two faces' values are of unlike states."], "run_times": ["a search for a fragment's layers with the learned potential PET-MAD (260 atoms): 10,960 s on 16 vCPUs (AMD EPYC).", "anneals by molecular dynamics, and relaxations with a learned potential, and not DFT (170 atoms): 39 s on one shared H100.", "relaxations with a learned potential, and not DFT, 2 runs (170 to 192 atoms): 2 s each on one shared H100.", "rev-vdW-DF2 relaxation of a slab in our DFT code, 9 runs (170 to 192 atoms): 253 to 816 s each on 16 vCPUs (AMD EPYC, Intel Xeon).", "rev-vdW-DF2 single point on a slab in our DFT code, with a search for lower electronic states, 5 runs (170 to 192 atoms): 78 to 829 s each on 16 vCPUs (AMD EPYC, Intel Xeon).", "a search for a fragment's poses with the learned potential PET-MAD (132 atoms): 2,181 s on 16 vCPUs (AMD EPYC).", "a search for a fragment's poses among spectators with the learned potential PET-MAD (192 atoms): 5,135 s on 16 vCPUs (AMD EPYC).", "r²SCAN+rVV10 single point on a slab in our DFT code, with a search for lower electronic states, 3 runs (170 to 192 atoms): 218 to 591 s each on 16 vCPUs (AMD EPYC, Intel Xeon).", "optB88-vdW single point on a slab in our DFT code, with a search for lower electronic states, 3 runs (170 to 192 atoms): 145 to 334 s each on 16 vCPUs (Intel Xeon).", "RPBE single point on a slab in our DFT code, with a search for lower electronic states, 3 runs (170 to 192 atoms): 84 to 104 s each on 16 vCPUs (AMD EPYC).", "rev-vdW-DF2 force constants of an adsorbate by finite differences in our DFT code, 4 runs (192 atoms): 758 to 2,609 s each on 16 vCPUs (AMD EPYC, Intel Xeon).", "rev-vdW-DF2 relaxation with a molecule's height held in our DFT code, with the learned potential PET-MAD choosing the steps (192 atoms): 368 s on 16 vCPUs (AMD EPYC)."]}